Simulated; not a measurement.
{"material": "amorphous Hf₆₇La₃₃ oxynitride with 36% N", "family": "amorphous high-κ oxides", "design": {"base": "Hf", "second": "La", "second_percent": 33, "third": null, "third_percent": 0, "fourth": null, "fourth_percent": 0, "nitrogen": 36}, "nominal_atomic_percent": {"Hf": 26.22, "La": 12.92, "N": 21.91, "O": 38.95}, "method": "One cell of this glass, which learned potentials quenched from the melt and DFT then relaxed. One cell's values scatter about the glass's. Springs kept the hot anions from pairing. So fast a quench leaves more disorder than a real glass has, and the composition may really crystallise or unmix. VASP then calculated the cells in r²SCAN+rVV10 at one k-point, without spin. A cell counts as relaxed if no force is over 0.15 eV/Å. A learned potential proposes how the ions follow a strain or a field, and directions in which it slides are pinned. That can leave one cell's modulus a fifth too high. The moduli are Voigt's averages, an upper bound. Neighbours are counted within 1.32 times the cation's usual distance to its three nearest anions, and their means are over the cations. The mean bond length averages each kind of bond's median. The formation energy is from the elements' crystals and molecules, whose runs had their own cutoff and k-meshes, with no correction. The electrons' responses are plain r²SCAN's. The spectrum is of independent electrons on a finer mesh, with the empty bands raised by HSE06's shift. Tauc's line is fitted where α is 30,000 to 200,000 per cm, and no gap is given where it ends well below the cells' lowest transitions. The index is at 633 nm, from ε∞ in a finite field, with that spectrum's dispersion.", "check_against_measurements": {"summary": "Against measurements on dense films and bulk glasses of oxides and oxynitrides, this method's mean error, and its root-mean-square error in a change, were: density 1% low and 5% (45 cases); Young's modulus 18% low and 21% (29 cases); index 1% high and 3% (34 cases); dielectric constant κ 3% low and 37% (76 cases); Tauc gap 13% low and 23% (31 cases, and 1 with no value). Over amorphous materials of all sorts, they were 1% high and 2% for 50 bond lengths, and 1% high and 13% for 53 coordination numbers. No formation energy or thermal conductivity was compared.", "properties": {"density": {"bar": "met", "least_change_taken_as_resolved": "12%"}, "Young's modulus": {"bar": "missed, with an error in a change of 21% (23% among films), against a bar of 11% and 64% for predicting no change", "least_change_taken_as_resolved": "26%"}, "refractive index": {"bar": "missed, with an error in a change of 4.1% among films, against a bar of 3.5% and 19% for predicting no change", "least_change_taken_as_resolved": "7%"}, "dielectric constant κ": {"bar": "missed, with an error in a change of 37% (45% among films), against a bar of 15% and 90% for predicting no change", "least_change_taken_as_resolved": "57%"}, "Tauc gap": {"bar": "missed, with an error in a change of 23%, against a bar of 9% and 39% for predicting no change", "least_change_taken_as_resolved": "26%"}, "mean bond length": {"bar": "missed, with an error in a change of 2.7% among films, against a bar of 2% and 22% for predicting no change", "least_change_taken_as_resolved": "4%"}, "mean coordination number": {"bar": "missed, with an error in a change of 13% (15% among films), against a bar of 10% and 69% for predicting no change", "least_change_taken_as_resolved": "17%"}}}, "known_limit": "In the comparison with measurements, five of nine films with much La or Zr had a calculated κ of 1.6 to 1.8 times the measured one, though two of LaLuO₃ had a third too little. So a rise in κ that comes from adding either may not be real.", "atoms_in_the_cell": {"Hf": 27, "La": 12, "N": 22, "O": 39}, "density_g_per_cm3": 8.72, "youngs_modulus_gpa": 112.144, "mean_coordination": 6.103, "mean_bond_length_angstrom": 2.252, "formation_energy_ev_per_atom": -2.969, "static_dielectric_constant": 25.631, "refractive_index": 2.364, "tauc_gap_ev": 3.44, "bulk_modulus_gpa": 125.64, "shear_modulus_gpa": 41.497, "electronic_dielectric_constant": 5.279, "hse06_gap_between_levels_at_gamma_ev": 3.473, "failures": [], "structure_from_the_learned_potential": {"cubic_cell_side_angstrom": 11.229, "positions_angstrom": {"Hf": [[3.125, 7.482, 0.589], [4.959, 4.493, 0.481], [1.253, 2.502, 6.913], [0.025, 10.86, 3.862], [0.057, 9.025, 6.918], [4.666, 1.623, 2.154], [3.292, 5.225, 9.355], [11.041, 6.911, 9.595], [1.046, 5.012, 0.68], [7.384, 2.335, 10.576], [8.068, 11.19, 3.421], [8.261, 8.794, 5.37], [9.169, 4.947, 0.24], [9.639, 0.976, 6.038], [1.64, 5.59, 6.565], [6.284, 7.388, 0.023], [7.476, 10.324, 11.114], [8.383, 8.271, 8.666], [3.784, 5.762, 3.177], [10.41, 11.109, 9.219], [10.118, 3.015, 8.874], [4.304, 10.813, 10.573], [2.699, 8.332, 8.67], [1.781, 10.382, 1.12], [4.301, 2.63, 7.933], [3.456, 2.895, 4.767], [6.837, 5.212, 9.079]], "La": [[10.26, 1.494, 1.132], [5.368, 9.068, 2.732], [1.06, 7.572, 3.737], [6.485, 11.046, 7.739], [5.343, 7.08, 6.472], [2.008, 2.052, 10.326], [6.991, 2.985, 5.756], [7.183, 5.64, 3.083], [9.498, 8.312, 1.641], [10.653, 3.802, 3.841], [9.325, 5.589, 6.463], [2.875, 10.727, 6.118]], "N": [[9.946, 10.606, 7.216], [2.487, 3.868, 8.08], [3.103, 1.715, 6.472], [0.291, 1.537, 8.487], [5.113, 4.201, 9.433], [0.925, 7.202, 7.709], [9.501, 9.698, 4.05], [9.646, 1.266, 3.787], [8.661, 10.734, 1.459], [2.088, 6.263, 2.026], [4.801, 6.46, 1.479], [10.682, 6.507, 0.33], [1.048, 9.523, 5.16], [2.919, 4.248, 11.186], [4.347, 3.771, 2.871], [7.019, 5.375, 0.037], [2.772, 9.318, 10.585], [10.921, 3.968, 10.488], [9.155, 1.32, 10.016], [3.814, 1.028, 9.138], [3.432, 0.542, 0.879], [5.662, 9.418, 0.281]], "O": [[6.642, 7.233, 9.093], [3.406, 6.48, 7.668], [8.164, 8.341, 10.845], [1.848, 6.64, 10.23], [4.167, 9.135, 7.502], [7.083, 8.837, 7.095], [0.459, 1.095, 5.502], [0.455, 3.542, 1.888], [9.492, 7.917, 6.867], [6.321, 0.561, 10.287], [2.742, 6.295, 4.954], [8.208, 3.767, 9.389], [8.486, 4.285, 4.626], [5.745, 2.664, 0.686], [0.474, 0.013, 10.931], [7.202, 7.71, 1.978], [9.265, 5.34, 2.21], [9.193, 6.268, 9.005], [0.042, 5.936, 5.131], [10.451, 8.816, 9.351], [8.153, 10.224, 9.168], [4.783, 3.738, 5.959], [3.769, 1.116, 3.904], [0.354, 9.332, 2.235], [5.216, 6.901, 4.147], [8.498, 3.031, 0.855], [3.024, 8.933, 2.094], [9.14, 2.675, 6.928], [0.981, 0.58, 2.373], [4.372, 6.956, 10.226], [6.21, 0.531, 2.634], [7.646, 0.622, 5.661], [6.261, 2.076, 7.755], [6.963, 5.282, 7.057], [7.993, 6.975, 4.817], [1.655, 3.719, 5.175], [1.577, 9.878, 7.942], [11.212, 4.217, 7.304], [6.74, 9.703, 4.413]]}}, "structure_relaxed_by_dft": {"cubic_cell_side_angstrom": 11.22, "positions_angstrom": {"Hf": [[3.104, 7.481, 0.601], [4.958, 4.454, 0.494], [1.28, 2.489, 6.923], [11.202, 10.835, 3.815], [0.098, 9.027, 6.918], [4.657, 1.583, 2.139], [3.298, 5.236, 9.358], [11.068, 6.91, 9.568], [1.032, 5.004, 0.699], [7.334, 2.331, 10.499], [8.031, 11.145, 3.421], [8.276, 8.774, 5.387], [9.136, 4.978, 0.166], [9.63, 1.001, 6.047], [1.682, 5.586, 6.566], [6.236, 7.395, 0.014], [7.452, 10.302, 11.127], [8.389, 8.254, 8.685], [3.771, 5.736, 3.188], [10.375, 11.09, 9.213], [10.106, 3.017, 8.862], [4.285, 10.813, 10.553], [2.755, 8.328, 8.669], [1.742, 10.366, 1.104], [4.327, 2.639, 7.967], [3.499, 2.839, 4.771], [6.84, 5.214, 9.067]], "La": [[10.199, 1.513, 1.101], [5.336, 9.065, 2.758], [1.036, 7.548, 3.73], [6.515, 11.034, 7.711], [5.387, 7.099, 6.458], [1.982, 2.057, 10.34], [7.015, 3.022, 5.778], [7.179, 5.647, 3.073], [9.464, 8.22, 1.651], [10.752, 3.625, 3.959], [9.347, 5.582, 6.437], [2.964, 10.678, 6.035]], "N": [[9.935, 10.588, 7.165], [2.5, 3.875, 8.08], [3.127, 1.671, 6.491], [0.267, 1.516, 8.459], [5.11, 4.206, 9.449], [0.959, 7.2, 7.695], [9.459, 9.638, 3.99], [9.605, 1.225, 3.779], [8.646, 10.749, 1.453], [2.078, 6.251, 2.046], [4.766, 6.436, 1.474], [10.723, 6.525, 0.309], [1.05, 9.56, 5.141], [2.911, 4.241, 11.189], [4.369, 3.738, 2.891], [6.972, 5.373, 0.028], [2.743, 9.321, 10.583], [10.934, 3.974, 10.462], [9.117, 1.332, 9.972], [3.79, 1.081, 9.179], [3.389, 0.543, 0.861], [5.626, 9.404, 0.294]], "O": [[6.636, 7.226, 9.088], [3.441, 6.476, 7.658], [8.143, 8.328, 10.851], [1.862, 6.639, 10.22], [4.24, 9.165, 7.519], [7.112, 8.82, 7.126], [0.4, 1.246, 5.44], [0.364, 3.559, 1.91], [9.511, 7.9, 6.879], [6.305, 0.53, 10.257], [2.741, 6.322, 4.949], [8.219, 3.784, 9.373], [8.55, 4.257, 4.58], [5.753, 2.623, 0.701], [0.423, 0.0, 10.914], [7.136, 7.739, 1.99], [9.171, 5.554, 2.095], [9.185, 6.241, 9.058], [0.061, 5.907, 5.129], [10.463, 8.811, 9.316], [8.167, 10.206, 9.179], [4.801, 3.704, 5.976], [3.793, 1.052, 3.914], [0.316, 9.34, 2.231], [5.187, 6.908, 4.149], [8.467, 3.074, 0.797], [2.979, 8.921, 2.119], [9.14, 2.723, 6.914], [0.96, 0.595, 2.356], [4.349, 7.013, 10.194], [6.167, 0.429, 2.596], [7.622, 0.675, 5.661], [6.308, 2.103, 7.849], [6.962, 5.278, 7.043], [7.95, 6.954, 4.863], [1.735, 3.722, 5.177], [1.64, 9.861, 7.896], [0.016, 4.199, 7.281], [6.699, 9.691, 4.506]]}}, "run_times": ["melt and quench on the learned potential PET-MAD-S 1.6 (with VASP's single points, to correct its pressure), 6 runs (97 to 102 atoms): 4,824 to 8,253 s each on 4 vCPUs (AMD EPYC, Intel Xeon).", "r²SCAN+rVV10 relaxation in VASP, 6 runs (97 to 102 atoms): 701 to 2,723 s each on 16 vCPUs (AMD EPYC).", "r²SCAN response to a field in VASP, 4 runs (97 to 102 atoms): 2,261 to 4,122 s each on 16 vCPUs (AMD EPYC, Intel Xeon).", "r²SCAN+rVV10 force constants in VASP, 4 runs (97 to 102 atoms): 931 to 3,068 s each on 16 vCPUs (AMD EPYC).", "r²SCAN+rVV10 elastic constants in VASP, 6 runs (97 to 102 atoms): 1,279 to 4,248 s each on 16 vCPUs (AMD EPYC, Intel Xeon).", "HSE06 levels in VASP, 4 runs (97 to 102 atoms): 360 to 654 s each on 16 vCPUs (AMD EPYC).", "r²SCAN optical spectrum in VASP, 4 runs (97 to 102 atoms): 1,147 to 1,685 s each on 16 vCPUs (AMD EPYC)."]}